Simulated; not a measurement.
{"formula": "KLiPuO3", "space_group": "P2_1/m", "property": "relaxed structure and formation energy", "method": {"name": "r²SCAN+U (U = 1 eV on Pu)", "program": "dft", "known_error": "On 18 oxides and halides of Np and Pu in our tests, each left out of the fit of its elements' energies, it missed measured formation enthalpies by 0.04 eV per atom on average, but, partly against estimated enthalpies, it put some halides 0.05 to 0.27 too low."}, "notes": ["A learned potential took the relaxation's first steps, and DFT finished it. No distortion of lower symmetry was looked for, except any that an order of spins or orbitals brings, so the crystal may be unstable against one.", "The values with spin–orbit coupling rest on a further run, with no atom moved and the spins started along c. All the others leave it out.", "The hull is built from a list of measured and predicted phases of these elements, in the same method. Most of those were relaxed by a learned potential and then loosely by DFT, which in a few left the potential's cell as it was.", "The energies of the metals with a U, and of O₂, F₂ and Cl₂, each have a shift that is fitted to measured formation enthalpies.", "The density takes Pu's mass number as 244.", "A label such as O1 counts that element's sites, in the structure's order.", "The formation energy is relative to bcc K, bcc Li, Pu's fitted energy and O₂'s fitted energy.", "Our list of phases has no other structure of this formula, so none was compared.", "The moments on plutonium are the spins alone, without the orbital moment, which opposes the spin and is usually as large or larger. The real moments on plutonium, and their order, may be quite different, or they may vanish.", "Plutonium has no stable isotope, so this crystal is radioactive.", "The formation energy isn't corrected for spin–orbit coupling.", "In our tests on NpO₂ and PuO₂, the gap in r²SCAN+U was 0.9 to 1.4 eV too narrow (against the measured gaps in McCleskey et al., J. Appl. Phys. 113, 013515, 2013).", "r²SCAN+U can choose the wrong magnetic order, or give one to a crystal that really has none."], "caution": "Some of these results are doubtful; see the notes after them.", "structure": {"cell": {"a": 7.442, "b": 3.539, "c": 7.55, "beta": 105.15}, "sites": [["K", "2e", 0.252, 0.25, 0.2979], ["Li", "2e", 0.9066, 0.25, 0.4286], ["Pu", "2e", 0.3367, 0.25, 0.8233], ["O", "2e", 0.0505, 0.25, 0.6743], ["O", "2e", 0.6397, 0.25, 0.3497], ["O", "2e", 0.6468, 0.25, 0.9703]], "relaxed_in": "r²SCAN+U (U = 1 eV on Pu)", "before_relaxation": {"source": "a calculated one from the Alexandria database", "space_group": "P2_1/m", "cell": {"a": 7.479, "b": 3.524, "c": 7.709, "beta": 106.2}, "sites": [["K", "2e", 0.246, 0.25, 0.2885], ["Li", "2e", 0.9055, 0.25, 0.4277], ["Pu", "2e", 0.3407, 0.25, 0.8248], ["O", "2e", 0.0518, 0.25, 0.6767], ["O", "2e", 0.6352, 0.25, 0.3439], ["O", "2e", 0.6482, 0.25, 0.9745]]}}, "values": {"formation_energy_eV_per_atom": -2.66, "energy_above_hull_meV_per_atom": 48, "band_gap_eV": 1.38, "gap_is_direct": false, "least_direct_gap_eV": 1.51, "density_g_per_cm3": 5.85, "volume_Å3_per_atom": 15.99, "magnetic_order": "ferromagnetic", "kind_of_order_is_decided_in_this_method": false, "net_moment_μB_per_formula_unit": 4.0, "band_gap_with_spin_orbit_eV": 1.31, "dimensions_of_bonding": 3, "is_polar": false, "nearest_neighbours_Å": {"Li–O": 1.88, "Pu–O": 2.13, "K–O": 2.81}, "neighbours": {"K": "7 O at 2.81 to 3.12 Å and 1 Li at 2.98 Å [1 more O at 3.54 Å]", "Li": "4 O (1 at 1.88, 1 at 1.92 and 2 at 1.99 Å) [LiO₄, with angles of 98, 106, 125 and 126°]", "Pu": "6 O at 2.13 to 2.34 Å [PuO₆ octahedron, angles 78 to 105°]", "O1": "3 Li (1 at 1.88 and 2 at 1.99 Å), 1 Pu at 2.13 Å and 2 K at 2.91 Å", "O2": "1 Li at 1.92 Å, 2 Pu at 2.23 Å and 3 K (1 at 2.81 and 2 at 3.12 Å)", "O3": "3 Pu (1 at 2.28 and 2 at 2.34 Å) and 2 K at 2.93 Å"}, "shortest_distances_of_other_pairs_Å": {"Li–Li": 2.33, "Li–Pu": 2.87, "K–K": 3.54, "Pu–Pu": 3.54, "K–Pu": 3.8}, "lowest_mixture_of_other_formulas": [{"formula": "K2PuO3", "space_group": "C2/c", "share_of_atoms": 0.5, "formation_energy_eV_per_atom": -2.594, "structure_is_by_analogy": true}, {"formula": "Li2O", "space_group": "Fm-3m", "share_of_atoms": 0.25, "formation_energy_eV_per_atom": -2.031, "structure_is_from": "the Materials Project"}, {"formula": "PuO2", "space_group": "Fm-3m", "share_of_atoms": 0.25, "formation_energy_eV_per_atom": -3.613, "structure_is_from": "the Materials Project"}], "energy_above_that_mixture_meV_per_atom": 48}, "notes_on_the_results": {"notes": ["Another state ties with parallel spins, which are shown by convention.", "Through its 4 O, Li shares edges with 2 Li and 2 Pu, and corners with 2 Li (Li–O–Li 125°) and 1 Pu. Through its 6 O, Pu shares edges with 2 Li and 4 Pu, and a corner with 1 Li. That count leaves out K.", "The magnetic order is undecided, since the lowest states are too close to rank with confidence.", "The gap depends on the order: in r²SCAN+U and on the same k-points, another state, with opposed spins and no net moment, has a gap that is 0.45 eV wider.", "Occupations of the f shells' natural orbitals, out of 1 for each spin, with U = 1 eV on Pu: Pu, majority 0.99 × 2, 0.98 × 2, 0.21, 0.15 × 2 and minority 0.14, 0.10, 0.09, 0.05, 0.04, 0.03, 0.01. These 5f orbitals are found without spin–orbit coupling, which would mix them, so the real states are combinations of them.", "The electrons with a U may settle in several states, and this is the lowest that a search found in this cell.", "The band gap is indirect, from the zone-boundary point k = (0, 0, 0.5) to a point near k = (0.48, 0.24, −0.48). Both edges of the gap belong to the majority spin. The least direct gap within one spin lies at the zone-boundary point k = (0, 0, 0.5). Here k is in the reciprocal axes of the conventional cell."]}, "run_times": {"relaxation_and_ground_state": ["The learned potential PET-OMat, first guess at the structure, which DFT may not use (12 atoms): 8 s on 4 vCPUs (Intel Xeon).", "r²SCAN+U single point, 17 runs (spin-polarised): from 22 s (12 atoms, 24 k-points, light settings) to 59 s (12 atoms, 48 k-points) on 4 vCPUs (Intel Xeon), summing to 11 min.", "r²SCAN+U single point, 9 runs (spin-polarised): from 16 s (24 atoms, 24 k-points, light settings) to 11 min (48 atoms, 60 k-points) on 16 vCPUs (Intel Xeon), summing to 19 min.", "r²SCAN+U search for the lowest filling of the orbitals, 2 runs (12 atoms, 18 k-points, spin-polarised, light settings): 23 s to 2.0 min each on 4 vCPUs (Intel Xeon).", "r²SCAN+U relaxation, 4 runs (spin-polarised): from 83 s (12 atoms, 48 k-points, 10 steps) to 24 min (48 atoms, 60 k-points, 5 steps) on 16 vCPUs (Intel Xeon), summing to 30 min.", "r²SCAN+U single point with band energies, 2 runs (12 atoms, 240 k-points, spin-polarised): 55 s (bands at 42 k-points) and 57 s (bands at 127 k-points) on 16 vCPUs (Intel Xeon).", "r²SCAN+U single point with band energies (12 atoms, 36 k-points, bands at 22 k-points, spin-polarised): 53 s on 4 vCPUs (Intel Xeon).", "r²SCAN+U+SOC single point with band energies (12 atoms, 36 k-points, bands at 22 k-points): 88 s on 16 vCPUs (Intel Xeon).", "Together these used 15 vCPU-hours."]}}